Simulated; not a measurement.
{"reaction": "[Ce(H₂O)₈]³⁺ + C₂H₆O₇P₂²⁻ ⇌ [Ce(C₂H₆O₇P₂)(H₂O)₆]⁺ + 2 H₂O", "what": "Binding of C₂H₆O₇P₂²⁻, to give Ce(III) with 1 × 1-hydroxyethane-1,1-diphosphonate, at a net charge of +1", "ligand": {"name": "1-hydroxyethane-1,1-diphosphonate", "as_a_neutral_molecule": "C₂H₈O₇P₂", "SMILES_without_its_movable_protons,_and_with_its_donors_numbered": "[O-:1]P([O-:2])(=[O:3])C(C)([O-:7])P([O-:4])([O-:5])=[O:6]"}, "about": "An equilibrium in water at 25 °C and infinite dilution, of the sort that decides what wet etches, cleans and polishes dissolve and keep in solution. A complex here has one central atom, and is given in its lowest form found, with whatever number of bound waters that has. Ions and ligands are crossed to fill series, so many of these species would really precipitate, polymerise or react further, or form too slowly to be seen, and none of that is considered.", "series": ["Binding of C₂H₆O₇P₂²⁻, to give M(III) with 1 × 1-hydroxyethane-1,1-diphosphonate, at a net charge of +1", "Binding of L, with a charge of −2, to give Ce(III) with 1 × L, at a net charge of +1", "Binding of C₂H₆O₇P₂²⁻, to give Ce(III) with n × 1-hydroxyethane-1,1-diphosphonate, at a net charge of +3 − 2n"], "method": {"solvent": "There are two models of the water, both inside a continuum. The fuller one gives each solute 12 explicit outer waters, beyond any that are bound to its centre. The other has no outer waters. The continuum has no hydrogen bonds, and hydrates small or highly charged ions too weakly, so without outer waters a reaction that neutralises charge is often too favourable by many powers of ten.", "structures": "The learned potential OrbMol-v2, with a cheap continuum and corrections from DFT, searched the number of bound waters, the donors, the protons' places, the shape and the conformation. The lowest forms were then relaxed in B3LYP-D4 by PySCF, in C-PCM water with SMD's radii, with def2-SVP on H to F, def2-TZVP on heavier atoms (less the main groups' f functions), and diffuse functions on N, chalcogens and halogens. They were ranked by their free energy in ωB97M-V, the main method, less 8 kJ/mol for each bound water, which is our estimate of its gain from outer waters. The lowest was given outer waters, as were any close second and any likely form with one or two more bound waters, which may last only among outer ones. The lowest of those was then taken, by that method and the potential's vibrations, or by DFT's own where those were in doubt. It's used in every method. The model with no outer waters uses the form from which that cluster was begun, which needn't be its own lowest. Except under its clusters, a species is described below as it is with no outer waters.", "outer_waters": "The learned potential searched about 250 arrangements of the outer waters on that form, and B3LYP-D4 relaxed the whole of the likeliest cluster in which the solute keeps its protons and ligands. Its vibrations are from one-sided differences of DFT's forces, less the potential's estimate of their anharmonic error. A solute X has the chemical potential of X(H₂O)₁₂, less that of (H₂O)₁₂ at a twelfth of the liquid's concentration. One minimum so stands for the liquid's many arrangements. Bound waters may come off as it relaxes, which leaves more than 12 outer ones, and those further ones are subtracted at water's own chemical potential. The solute's conformation isn't searched again among the waters, so it may keep an inner hydrogen bond that they would really open. A free ligand, or an ion with only water's ligands, usually has the mean of two or three independent searches. Any CCSD(T) value with outer waters is ωB97M-V's, plus what CCSD(T) changes in the reaction without them, in which each proton is for this counted as H₃O⁺ less H₂O. There is none if a species has another form among the waters.", "free_energies": "All methods share the terms for nuclear motion: a rigid rotor with B3LYP-D4's unscaled harmonic vibrations, from differences of its forces, with Grimme's free-rotor entropy for modes under about 100 cm⁻¹. Small imaginary wavenumbers, which waters' nearly free turns often give, count as real. The terms include the spin's multiplicity and the symmetry number, which for a complex and its clusters is that of its donors on the nearest ideal polyhedron, halved if it's chiral and its ligand isn't. A linear complex has the whole molecule's, if that is larger. Other forms, conformers and orbital degeneracy aren't counted. Solutes are at 1 mol/L, and water is the pure liquid.", "stand_ins": "So it searched again, with a closed-shell element standing in for the centre, for the forms and outer waters of [Ce(H₂O)₈]³⁺, and for the forms and outer waters of [Ce(C₂H₆O₇P₂)(H₂O)₆]⁺. DFT relaxed both results with the real element, and the second was taken if it was clearly lower or a new form.", "open_forms": "Where one of the free ligand's lowest forms was closed by a hydrogen bond from an acidic OH, its open conformers were searched too, and the lowest was also given outer waters, unless it lay far higher.", "energies": "Final energies are single points by PySCF, in the def2-TZVPD basis with density fitting, in SMD's continuum of water at 25 °C, with SMD18's radii for Br and I and at least 2 Å for each metal. Elements past Kr have def2's scalar-relativistic core potentials, and there is no other relativity, no spin–orbit coupling and no counterpoise correction. The second continuum is C-PCM, with 1.2 times the van der Waals radii (1.32 Å for H, and at least 2.4 Å for metals) and no surface tensions. The values in a vacuum are on the same structures. There most ions with two or more negative charges don't bind their last electrons, which only the basis holds in. Ce has def2-TZVP, with no diffuse functions. Open shells are unrestricted. Several fillings of the centre's open shell were tried where its levels lie close. ", "water": "With outer waters, a water molecule's chemical potential is the step from (H₂O)₁₂ to (H₂O)₁₃, by the means of about 16 searches of each. Without them, it's that of one molecule in the continuum, at 55.34 mol/L.", "properties": "Charges, spins and Wiberg's bond orders are of ωB97M-V's orbitals in SMD, in intrinsic atomic orbitals that are built on the free atoms' Hartree–Fock orbitals. The frontier levels are that calculation's too, where the lowest empty one is often a diffuse state, and the dipole is about the centre of mass.", "tests": "Of 464 species that were searched again with twice the starts, 13 came out over 14 kJ/mol lower with outer waters, which is 2.5 powers of ten in a constant, and 13 as much higher. The largest fall was 25 kJ/mol. Of 925 searches of outer waters on ions that had several, 1 ended over 25 kJ/mol above their middle one, or the lower of two. Such a stray is left out, but wouldn't be noticed in a complex with a ligand, which nearly always has only one. In 189 reactions with no outer waters, ωB97M-V/def2-QZVPPD was 2.9 kJ/mol from the main method on average (4.2% of their free energies' mean size). In 189 reactions with no outer waters, ωB97M-V by Psi4 was 0.9 kJ/mol from the main method on average (1.3% of their free energies' mean size).", "runs": "The runs below include those on rival forms, whose warnings needn't apply to the forms that are used."}, "results": [{"model": "with 12 outer waters", "equation": "[Ce(H₂O)₈]³⁺ + C₂H₆O₇P₂²⁻ ⇌ [Ce(C₂H₆O₇P₂)(H₂O)₆]⁺ + 2 H₂O", "known_error": "Against 553 binding constants that were measured, or follow from measured constants, ωB97M-V's values with 12 outer waters were 2.5 powers of ten off on average (50% of their mean size), with a mean error of +1.8. The other methods' average misses were: PBE0-D3(BJ) 3.3, r²SCAN-D4 2.9, CCSD(T) 2.5 (on 131). Between like-charged cases that differ only in the ion or the ligand, the 2741 changes were off by 67% of their measured mean size, and 92% of the 1754 of a power of ten or more had the right sign. Within one oxidation state, the 2708 changes were off by 67% of their measured mean size, and 92% of the 1736 of a power of ten or more had the right sign. The check of ωB97M-V, whose marks were 2 powers of ten, 50% and 85%, was missed. For the 172 with a ligand that we class, like this one, as binding by two donors, the mean error was +2.3, with a standard deviation of 1.8. For the 22 with this case's charges, the mean error was +1.6, with a standard deviation of 1.7. For the 12 with this ion, the mean error was +1.8, with a standard deviation of 2.0. For the 5 with this ligand, the mean error was +2.5, with a standard deviation of 1.8.", "scatter": "Independent searches of one solute's outer waters scatter by about 6 kJ/mol, which here is a standard deviation of about 1.4 in the value.", "log₁₀ K of binding": {"ωB97M-V": 10.6, "PBE0-D3(BJ)": 10.4, "r²SCAN-D4": 9.9}, "agreement": "The 3 methods agree in sign, and span 0.7, or 7% of ωB97M-V's value. They share the structures and the model of the water, whose errors aren't in that spread."}, {"model": "with no outer waters", "equation": "[Ce(H₂O)₈]³⁺ + C₂H₆O₇P₂²⁻ ⇌ [Ce(C₂H₆O₇P₂)(H₂O)₆]⁺ + 2 H₂O", "known_error": "Against 553 binding constants that were measured, or follow from measured constants, ωB97M-V's values with no outer waters were 9.3 powers of ten off on average (185% of their mean size), with a mean error of +9.3. The other methods' average misses were: PBE0-D3(BJ) 10.0, r²SCAN-D4 10.1, LC-ωPBE-D3(BJ) 10.4, CCSD(T) 9.1 (on 188). Between like-charged cases that differ only in the ion or the ligand, the 2741 changes were off by 121% of their measured mean size, and 93% of the 1754 of a power of ten or more had the right sign. Within one oxidation state, the 2708 changes were off by 120% of their measured mean size, and 93% of the 1736 of a power of ten or more had the right sign. The check of ωB97M-V, whose marks were 2 powers of ten, 50% and 85%, was missed. For the 172 with a ligand that we class, like this one, as binding by two donors, the mean error was +9.8, with a standard deviation of 4.6. For the 22 with this case's charges, the mean error was +14.4, with a standard deviation of 6.3. For the 12 with this ion, the mean error was +8.8, with a standard deviation of 4.4. For the 5 with this ligand, the mean error was +17.5, with a standard deviation of 4.3.", "log₁₀ K of binding": {"ωB97M-V": 15.4, "PBE0-D3(BJ)": 15.4, "r²SCAN-D4": 15.3, "LC-ωPBE-D3(BJ)": 16.0}, "agreement": "The 4 methods agree in sign, and span 0.7, or 5% of ωB97M-V's value. They share the structures and the model of the water, whose errors aren't in that spread.", "in_another_continuum": {"ωB97M-V in C-PCM": 28.2}}], "free_energy's_parts_kJ_per_mol": {"ωB97M-V energy in a vacuum": -2183.6, "ωB97M-V SMD solvation": 2086.2, "B3LYP-D4 nuclear motion, with spin and symmetry": 9.7, "total with no outer waters": -87.7, "ωB97M-V change to the model with outer waters": 27.1, "total with 12 outer waters": -60.6}, "species": [{"species": "[Ce(H₂O)₈]³⁺", "spin": "doublet", "spins_tried": ["doublet"], "ωB97M-V_⟨S²⟩": 0.75, "coordination_number": 8, "shape": "square antiprismatic", "bonds_to_the_centre": [{"donor": "H₂O", "B3LYP-D4_lengths_Å": [2.553, 2.557, 2.558, 2.562, 2.57, 2.571, 2.587, 2.587], "ωB97M-V_bond_orders": [0.32, 0.32, 0.32, 0.32, 0.31, 0.31, 0.3, 0.3]}], "ωB97M-V_charges_e": {"Ce": 1.59, "H₂O, on average": 0.18}, "ωB97M-V_spin_on_the_centre": 1.0, "most_positive_proton": {"on": "O", "ωB97M-V_charge_e": 0.432, "B3LYP-D4_bond_length_Å": 0.971}, "ωB97M-V_levels_eV": {"highest filled": -9.406, "lowest empty": 0.148}, "ωB97M-V_dipole_D": 0.64, "ωB97M-V_SMD_solvation_energy_kJ_per_mol": -1853.2, "B3LYP-D4_zero_point_energy_kJ_per_mol": 493.0, "symmetry_number": 8, "searched": {"relaxations by the learned potential": 528, "constitutions ranked by DFT": 22, "forms that DFT began to relax": 13}, "other_forms": [{"form": "[Ce(H₂O)₉]³⁺", "spin": "doublet", "shape": "tricapped trigonal prismatic", "donors": {"H₂O": 9}, "free_energy_above_it_with_no_outer_waters_kJ_per_mol": {"ωB97M-V": -2.5, "PBE0-D3(BJ)": 3.0, "r²SCAN-D4": -5.6, "LC-ωPBE-D3(BJ)": 4.5}}, {"form": "[Ce(H₂O)₇]³⁺", "spin": "doublet", "shape": "capped octahedral", "donors": {"H₂O": 7}, "free_energy_above_it_with_no_outer_waters_kJ_per_mol": {"ωB97M-V": 10.2, "PBE0-D3(BJ)": 6.1, "r²SCAN-D4": 14.4, "LC-ωPBE-D3(BJ)": 4.2}}], "forms_compared_with_outer_waters": {"about": "Each is from its own search, and as DFT left it. ", "forms": [{"form": "[Ce(H₂O)₈]³⁺", "spin": "doublet", "shape": "square antiprismatic", "donors": {"H₂O": 8}}, {"form": "[Ce(H₂O)₉]³⁺", "spin": "doublet", "shape": "capped square antiprismatic", "donors": {"H₂O": 9}}]}, "its_clusters_with_outer_waters": [{"hydrogen_bonds_given_to_the_outer_waters": 15, "hydrogen_bonds_taken_from_them": 6, "ωB97M-V_charge_on_them_e": 0.63, "B3LYP-D4_bonds_to_the_centre_Å": {"H₂O": [2.527, 2.54, 2.597, 2.598, 2.6, 2.601, 2.615, 2.618]}, "ωB97M-V_chemical_potential_less_that_with_no_outer_waters_kJ_per_mol": -4.1}, {"hydrogen_bonds_given_to_the_outer_waters": 15, "hydrogen_bonds_taken_from_them": 2, "ωB97M-V_charge_on_them_e": 0.85, "B3LYP-D4_bonds_to_the_centre_Å": {"H₂O": [2.527, 2.531, 2.538, 2.554, 2.568, 2.568, 2.625, 2.665]}, "ωB97M-V_chemical_potential_less_that_with_no_outer_waters_kJ_per_mol": -20.2}]}, {"species": "C₂H₆O₇P₂²⁻", "spin": "singlet", "the_ligands'_movable_protons_are_on": {"phosphoryl O": 2, "alcohol O": 1}, "most_positive_proton": {"on": "O", "ωB97M-V_charge_e": 0.421, "B3LYP-D4_bond_length_Å": 0.972}, "ωB97M-V_most_negative_donor's_charge_e": -1.14, "ωB97M-V_levels_eV": {"highest filled": -9.209, "lowest empty": 0.97}, "ωB97M-V_dipole_D": 12.96, "ωB97M-V_SMD_solvation_energy_kJ_per_mol": -886.7, "B3LYP-D4_zero_point_energy_kJ_per_mol": 276.3, "symmetry_number": 1, "searched": {"relaxations by the learned potential": 528, "constitutions ranked by DFT": 3, "forms that DFT began to relax": 5}, "other_forms": [{"form": "C₂H₆O₇P₂²⁻", "spin": "singlet", "the_ligands'_movable_protons_are_on": {"phosphoryl O": 2, "alcohol O": 1}, "conformation": "closed by a hydrogen bond from an acidic OH to another of its oxygens", "free_energy_above_it_with_no_outer_waters_kJ_per_mol": {"ωB97M-V": -16.5, "PBE0-D3(BJ)": -21.4, "r²SCAN-D4": -20.1, "LC-ωPBE-D3(BJ)": -18.7}}], "forms_compared_with_outer_waters": {"about": "Each is from its own search, and as DFT left it. Their free energies are by ωB97M-V and the learned potential's vibrations, and are unsure by about 10 kJ/mol. ", "forms": [{"form": "C₂H₆O₇P₂²⁻", "spin": "singlet", "the_ligands'_movable_protons_are_on": {"phosphoryl O": 2, "alcohol O": 1}, "free_energy_kJ_per_mol": 0}, {"form": "C₂H₆O₇P₂²⁻", "spin": "singlet", "the_ligands'_movable_protons_are_on": {"phosphoryl O": 2, "alcohol O": 1}, "conformation": "closed by a hydrogen bond from an acidic OH to another of its oxygens", "free_energy_kJ_per_mol": 5}]}, "its_clusters_with_outer_waters": [{"hydrogen_bonds_given_to_the_outer_waters": 3, "hydrogen_bonds_taken_from_them": 12, "ωB97M-V_charge_on_them_e": -0.51, "ωB97M-V_chemical_potential_less_that_with_no_outer_waters_kJ_per_mol": -48.8}, {"hydrogen_bonds_given_to_the_outer_waters": 3, "hydrogen_bonds_taken_from_them": 10, "ωB97M-V_charge_on_them_e": -0.44, "ωB97M-V_chemical_potential_less_that_with_no_outer_waters_kJ_per_mol": -50.6}, {"hydrogen_bonds_given_to_the_outer_waters": 2, "hydrogen_bonds_taken_from_them": 11, "ωB97M-V_charge_on_them_e": -0.51, "ωB97M-V_chemical_potential_less_that_with_no_outer_waters_kJ_per_mol": -40.6}]}, {"species": "[Ce(C₂H₆O₇P₂)(H₂O)₆]⁺", "spin": "doublet", "spins_tried": ["doublet"], "ωB97M-V_⟨S²⟩": 0.75, "coordination_number": 9, "shape": "capped square antiprismatic", "bonds_to_the_centre": [{"donor": "phosphoryl O of C₂H₆O₇P₂", "B3LYP-D4_lengths_Å": [2.451, 2.49], "ωB97M-V_bond_orders": [0.45, 0.4]}, {"donor": "alcohol OH of C₂H₆O₇P₂", "B3LYP-D4_lengths_Å": [2.711], "ωB97M-V_bond_orders": [0.23]}, {"donor": "H₂O", "B3LYP-D4_lengths_Å": [2.598, 2.602, 2.628, 2.633, 2.635, 2.642], "ωB97M-V_bond_orders": [0.29, 0.28, 0.27, 0.27, 0.27, 0.27]}], "ωB97M-V_charges_e": {"Ce": 1.42, "C₂H₆O₇P₂": -1.33, "H₂O, on average": 0.15}, "ωB97M-V_spin_on_the_centre": 1.01, "the_ligands'_movable_protons_are_on": {"phosphoryl O": 2, "alcohol O, bound to the centre": 1}, "most_positive_proton": {"on": "O", "ωB97M-V_charge_e": 0.432, "B3LYP-D4_bond_length_Å": 0.973}, "ωB97M-V_levels_eV": {"highest filled": -8.949, "lowest empty": 0.299}, "ωB97M-V_dipole_D": 33.43, "ωB97M-V_SMD_solvation_energy_kJ_per_mol": -592.0, "B3LYP-D4_zero_point_energy_kJ_per_mol": 655.9, "symmetry_number": 1, "searched": {"relaxations by the learned potential": 924, "constitutions ranked by DFT": 101, "forms that DFT began to relax": 28}, "other_forms": [{"form": "[Ce(C₂H₆O₇P₂)(H₂O)₆]⁺", "spin": "doublet", "shape": "square antiprismatic", "donors": {"phosphoryl O of C₂H₆O₇P₂": 2, "H₂O": 6}, "the_ligands'_movable_protons_are_on": {"phosphoryl O": 2, "alcohol O": 1}, "free_energy_above_it_with_no_outer_waters_kJ_per_mol": {"ωB97M-V": 1.5, "PBE0-D3(BJ)": -5.2, "r²SCAN-D4": -4.3, "LC-ωPBE-D3(BJ)": 0.7}}, {"form": "[Ce(C₂H₆O₇P₂)(H₂O)₅]⁺", "spin": "doublet", "shape": "capped trigonal prismatic", "donors": {"phosphoryl O of C₂H₆O₇P₂": 2, "H₂O": 5}, "the_ligands'_movable_protons_are_on": {"phosphoryl O": 2, "alcohol O": 1}, "free_energy_above_it_with_no_outer_waters_kJ_per_mol": {"ωB97M-V": 2.4, "PBE0-D3(BJ)": -7.4, "r²SCAN-D4": 0.6, "LC-ωPBE-D3(BJ)": -5.7}}], "B3LYP-D4_harmonic_wavenumbers_cm⁻¹": "15i 27 37 51 55 67 76 83 90 95 97 104 110 113 121 126 132 139 141 144 148 162 185 197 202 207 214 216 222 224 230 233 248 259 259 278 280 292 299 309 315 326 360 362 378 381 383 396 398 413 420 430 444 464 473 484 523 528 536 628 661 782 838 854 910 998 1027 1044 1088 1108 1132 1138 1182 1223 1295 1383 1432 1441 1558 1560 1564 1570 1575 1586 3041 3128 3141 3314 3706 3732 3744 3748 3755 3757 3758 3758 3815 3828 3834 3837 3837 3840", "B3LYP-D4_atoms_Å": "Ce 0.000 0.000 0.000; O -0.332 0.236 -2.417; P 0.792 0.336 -3.440; O 0.439 -0.532 -4.740; O 1.192 1.715 -3.852; C 2.195 -0.567 -2.629; C 3.484 -0.539 -3.439; O 2.357 0.066 -1.337; P 1.612 -2.280 -2.226; O 0.800 -2.156 -0.954; O 2.925 -3.159 -1.927; O 0.969 -2.861 -3.448; H 3.351 -1.071 -4.392; H 4.299 -1.018 -2.879; H 3.767 0.501 -3.661; O -2.242 1.302 0.154; O -0.998 -1.136 2.150; O 0.068 1.631 2.069; O -2.015 -1.538 -0.712; O 0.704 2.464 -0.644; O 1.988 -0.727 1.512; H -3.051 0.801 -0.034; H 1.740 -0.988 2.413; H -2.501 -1.906 0.042; H -1.961 -1.050 2.234; H 0.047 3.138 -0.409; H -1.565 -2.298 -1.117; H 0.870 2.169 2.154; H 2.759 0.944 -1.446; H -0.825 -2.089 2.209; H 3.328 -2.989 -1.058; H -2.400 1.743 1.004; H 0.457 -1.498 -4.506; H 2.448 -1.496 1.140; H 0.815 2.544 -1.608; H 0.000 1.140 2.903", "forms_compared_with_outer_waters": {"about": "Each is from its own search, and as DFT left it. Their free energies are by ωB97M-V and B3LYP-D4's vibrations, since the learned potential's were in doubt here.", "forms": [{"form": "[Ce(C₂H₆O₇P₂)(H₂O)₆]⁺", "spin": "doublet", "shape": "capped square antiprismatic", "donors": {"phosphoryl O of C₂H₆O₇P₂": 2, "alcohol OH of C₂H₆O₇P₂": 1, "H₂O": 6}, "the_ligands'_movable_protons_are_on": {"phosphoryl O": 2, "alcohol O, bound to the centre": 1}, "free_energy_kJ_per_mol": 0}, {"form": "[Ce(C₂H₆O₇P₂)(H₂O)₆]⁺", "spin": "doublet", "shape": "square antiprismatic", "donors": {"phosphoryl O of C₂H₆O₇P₂": 2, "H₂O": 6}, "the_ligands'_movable_protons_are_on": {"phosphoryl O": 2, "alcohol O": 1}, "free_energy_kJ_per_mol": 17}]}, "its_clusters_with_outer_waters": [{"hydrogen_bonds_given_to_the_outer_waters": 14, "hydrogen_bonds_taken_from_them": 10, "ωB97M-V_charge_on_them_e": 0.27, "B3LYP-D4_bonds_to_the_centre_Å": {"phosphoryl O of C₂H₆O₇P₂": [2.473, 2.518], "alcohol OH of C₂H₆O₇P₂": [2.747], "H₂O": [2.539, 2.604, 2.638, 2.638, 2.66, 2.715]}, "ωB97M-V_chemical_potential_less_that_with_no_outer_waters_kJ_per_mol": -49.8}], "the_first_cluster's_B3LYP-D4_atoms_Å": "Ce 0.000 0.000 0.000; O -0.074 0.145 -2.513; P 1.119 0.403 -3.419; O 1.108 -0.586 -4.674; O 1.270 1.808 -3.934; C 2.574 -0.100 -2.386; C 3.915 0.177 -3.059; O 2.420 0.615 -1.147; P 2.377 -1.878 -1.922; O 1.345 -1.910 -0.812; O 3.765 -2.387 -1.356; O 2.039 -2.649 -3.178; H 4.035 -0.451 -3.953; H 4.736 -0.044 -2.362; H 3.982 1.230 -3.365; O -2.561 0.616 0.136; O -0.679 -1.632 1.959; O -0.271 1.579 2.193; O -1.580 -1.802 -1.021; O -0.183 2.480 -0.512; O 2.074 -0.207 1.652; H -2.740 0.903 -0.794; H 1.751 -0.279 2.574; H -2.179 -2.273 -0.422; H -1.645 -1.808 1.852; H 0.416 3.055 0.009; H -1.230 -2.461 -1.669; H 0.363 2.327 2.089; H 2.581 1.583 -1.303; H -0.203 -2.475 1.779; H 3.798 -2.426 -0.351; H -2.742 1.396 0.715; H 1.332 -1.507 -4.382; H 2.653 -0.992 1.515; H -0.327 2.896 -1.395; H -0.001 1.088 2.998; O 1.442 3.585 1.402; H 1.542 4.462 1.801; H 2.330 3.144 1.451; O -2.580 1.264 -2.548; H -1.723 0.783 -2.637; H -2.308 2.189 -2.686; O 2.894 -5.268 -3.458; H 2.610 -4.333 -3.343; H 3.497 -5.428 -2.717; O 0.552 -0.335 3.977; H -0.018 -0.960 3.468; H 0.523 -0.604 4.906; O 3.587 -2.502 1.279; H 2.841 -3.126 1.435; H 4.310 -2.770 1.867; O -2.757 2.654 1.943; H -3.340 2.444 2.688; H -1.863 2.324 2.207; O -3.317 -1.748 1.293; H -3.250 -0.848 0.893; H -4.072 -1.724 1.899; O 3.659 2.045 1.476; H 4.168 2.111 2.298; H 3.146 1.204 1.556; O -0.621 -3.482 -2.964; H -0.635 -4.426 -2.747; H 0.332 -3.260 -3.070; O -0.700 3.454 -3.010; H 0.004 2.922 -3.460; H -0.494 4.381 -3.202; O 2.736 3.202 -1.935; H 2.151 3.787 -1.429; H 2.218 2.951 -2.730; O 1.077 -3.638 1.207; H 1.130 -3.151 0.346; H 0.835 -4.550 0.988"}], "run_times": ["a search by a learned potential (OrbMol-v2, with a cheap continuum), with single points by B3LYP-D4 in C-PCM water in PySCF, 2 runs (3 to 31 atoms): 18 to 640 s each on 8 vCPUs (AMD EPYC).", "relaxation of the likeliest forms by B3LYP-D4 in C-PCM water, in PySCF, 4 runs (28 to 33 atoms): 551 to 1,688 s each on 16 vCPUs (Intel Xeon).", "a search by a learned potential (OrbMol-v2, with a cheap continuum), with single points and forces by B3LYP-D4 in C-PCM water in PySCF (31 atoms): 680 s on 8 vCPUs (AMD EPYC).", "a search by a learned potential (OrbMol-v2, with a cheap continuum and a closed-shell stand-in for the centre), with single points by B3LYP-D4 in C-PCM water in PySCF (28 atoms): 506 s on 8 vCPUs (AMD EPYC).", "a search by a learned potential (OrbMol-v2, with a cheap continuum and a closed-shell stand-in for the centre), with single points and forces by B3LYP-D4 in C-PCM water in PySCF (28 atoms): 740 s on 8 vCPUs (AMD EPYC).", "relaxation of the likeliest forms by B3LYP-D4 in C-PCM water, in PySCF, 3 runs (17 to 19 atoms): 205 to 372 s each on 8 vCPUs (AMD EPYC).", "relaxation of the likeliest forms by B3LYP-D4 in C-PCM water, in PySCF (3 atoms): 17 s on 4 vCPUs (AMD EPYC).", "vibrations by B3LYP-D4 in C-PCM water, in PySCF (3 atoms): 5 s on 4 vCPUs (AMD EPYC).", "def2-TZVPD single points in PySCF, in four functionals in SMD water, and in ωB97M-V also in C-PCM and a vacuum, 9 runs (3 to 25 atoms): 11 to 1,155 s each on 4 vCPUs (AMD EPYC, Intel Xeon).", "def2-TZVPD single points in PySCF, in four functionals in SMD water, and in ωB97M-V also in C-PCM and a vacuum, 5 runs (28 to 30 atoms): 748 to 2,151 s each on 8 vCPUs (AMD EPYC, Intel Xeon).", "vibrations by B3LYP-D4 in C-PCM water, in PySCF, 12 runs (28 to 36 atoms): 1,016 to 2,702 s each on 32 vCPUs (AMD EPYC, Intel Xeon).", "vibrations by B3LYP-D4 in C-PCM water, in PySCF, 4 runs (17 to 25 atoms): 278 to 1,107 s each on 16 vCPUs (AMD EPYC).", "a search of outer waters by a learned potential (OrbMol-v2, with a cheap continuum), 12 runs (53 to 72 atoms): 618 to 2,493 s each on 32 vCPUs (AMD EPYC, Intel Xeon).", "relaxation with outer waters by B3LYP-D4 in C-PCM water, in PySCF, 12 runs (61 to 72 atoms): 1,302 to 5,587 s each on 32 vCPUs (AMD EPYC, Intel Xeon).", "a search of outer waters by a learned potential (OrbMol-v2, with a cheap continuum), with a closed-shell stand-in for the centre, 6 runs (61 to 72 atoms): 1,698 to 2,625 s each on 32 vCPUs (AMD EPYC).", "def2-TZVPD single points in PySCF, in three functionals in SMD water, 10 runs (53 to 64 atoms): 619 to 1,954 s each on 32 vCPUs (AMD EPYC, Intel Xeon).", "vibrations with outer waters by B3LYP-D4 in C-PCM water, in PySCF, 38 runs (53 to 72 atoms): 1,894 to 7,294 s each on 32 vCPUs (AMD EPYC, Intel Xeon).", "a search by a learned potential (OrbMol-v2, with a cheap continuum), with single points by B3LYP-D4 in C-PCM water in PySCF, 2 runs (17 to 42 atoms): 123 to 2,082 s each on 16 vCPUs (AMD EPYC).", "a search by a learned potential (OrbMol-v2, with a cheap continuum), with single points and forces by B3LYP-D4 in C-PCM water in PySCF, 3 runs (17 to 42 atoms): 117 to 4,277 s each on 16 vCPUs (AMD EPYC, Intel Xeon).", "relaxation with outer waters by B3LYP-D4 in C-PCM water, in PySCF, 6 runs (53 atoms): 677 to 1,436 s each on 16 vCPUs (AMD EPYC, Intel Xeon).", "relaxation of the likeliest forms by B3LYP-D4 in C-PCM water, in PySCF, 5 runs (36 to 42 atoms): 3,389 to 8,492 s each on 32 vCPUs (AMD EPYC, Intel Xeon).", "a search by a learned potential (OrbMol-v2, with a cheap continuum and a closed-shell stand-in for the centre), with single points by B3LYP-D4 in C-PCM water in PySCF (42 atoms): 4,992 s on 16 vCPUs (AMD EPYC).", "a search by a learned potential (OrbMol-v2, with a cheap continuum and a closed-shell stand-in for the centre), with single points and forces by B3LYP-D4 in C-PCM water in PySCF (42 atoms): 4,544 s on 16 vCPUs (AMD EPYC).", "def2-TZVPD single points in PySCF, in four functionals in SMD water, and in ωB97M-V also in C-PCM and a vacuum, 12 runs (33 to 42 atoms): 1,295 to 2,752 s each on 16 vCPUs (AMD EPYC, Intel Xeon).", "def2-TZVPD single points in PySCF, in three functionals in SMD water, 2 runs (72 atoms): 2,046 to 2,108 s each on 60 vCPUs (Intel Xeon)."]}